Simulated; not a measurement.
{"formula": "Sc2Rh4Pt2B", "space_group": "I4/mmm", "property": "relaxed structure and formation energy", "method": {"name": "r²SCAN", "program": "our DFT code", "known_error": "On alloys and other crystals with few anions or none in our tests, it missed measured formation enthalpies by 0.05 eV per atom and volumes by 1.5% on average. Its competing phases and elements may have used any of our builds. Put on one zero, their energies agreed within 0.13 meV per atom in nine of ten, but about one magnetic run in fifty ended in another state."}, "notes": ["A learned potential took the relaxation's first steps, and DFT finished it. No distortion of lower symmetry was looked for, except any that an order of spins or orbitals brings, so the crystal may be unstable against one.", "The values with spin–orbit coupling rest on a further run, with no atom moved. All the others leave it out. In our tests on six compounds, our DFT code and VASP differed by 0.01 eV per atom on average in the coupling's effect on the formation energy.", "The hull is built from a list of measured and predicted phases of these elements, in the same method. Most of those were relaxed by a learned potential and then loosely by DFT, which in a few left the potential's cell as it was.", "In our tests the cohesive energies of 22 transition metals missed by 0.4 eV per atom on average, and a compound carries its elements' errors in proportion.", "The states at the Fermi level are averaged over about 0.1 eV.", "The formation energy is relative to hcp Sc (ferromagnetic in r²SCAN, unlike the real metal; the moments lower that metal by about 40 meV per Sc atom), fcc Rh, fcc Pt and α-rhombohedral B.", "Our list of phases has no other structure of this formula, so none was compared."], "values": {"formation_energy_eV_per_atom": -0.933, "energy_above_hull_meV_per_atom": 0, "cohesive_energy_eV_per_atom": 6.2, "band_gap_eV": 0.0, "states_at_fermi_level_per_eV_per_atom": 0.72, "unenhanced_sommerfeld_coefficient_mJ_per_K2_per_mol_of_atoms": 1.69, "density_g_per_cm3": 11.61, "volume_Å3_per_atom": 14.35, "magnetic_order": "none", "formation_energy_with_spin_orbit_eV_per_atom": -0.922, "band_gap_with_spin_orbit_eV": 0.0, "states_at_fermi_level_with_spin_orbit_per_eV_per_atom": 0.71, "dimensions_of_bonding": 3, "is_polar": false, "nearest_neighbours_Å": {"Rh–B": 2.06, "Pt–B": 2.07, "Sc–Rh": 2.83}, "neighbours": {"Sc": "8 Rh at 2.83 Å and 4 Pt at 2.85 Å [cuboctahedron]", "Rh": "1 B at 2.06 Å, 4 Pt (2 at 2.74 and 2 at 2.93 Å), 4 Rh (2 at 2.77 and 2 at 2.92 Å) and 4 Sc at 2.83 Å", "Pt": "1 B at 2.07 Å, 8 Rh (4 at 2.74 and 4 at 2.93 Å) and 4 Sc at 2.85 Å", "B": "4 Rh at 2.06 Å and 2 Pt at 2.07 Å [BRh₄Pt₂ octahedron]"}, "shortest_distances_of_other_pairs_Å": {"Pt–Pt": 3.83, "Sc–Sc": 3.99}, "lowest_mixture_of_other_formulas": [{"formula": "Sc2Rh6B", "space_group": "Fm-3m", "share_of_atoms": 0.5, "formation_energy_eV_per_atom": -0.808, "structure_is_from": "OQMD"}, {"formula": "Sc4Pt12B", "space_group": "Im-3m", "share_of_atoms": 0.315, "formation_energy_eV_per_atom": -1.115, "structure_is_from": "our own calculations"}, {"formula": "ScRh3B", "space_group": "Pm-3m", "share_of_atoms": 0.185, "formation_energy_eV_per_atom": -0.801, "structure_is_from": "the Materials Project"}], "energy_above_that_mixture_meV_per_atom": -29}, "structure": {"cell": {"a": 5.69, "c": 7.975}, "sites": [["Sc", "4d", 0, 0.5, 0.25], ["Rh", "8h", 0.2566, 0.2566, 0], ["Pt", "4e", 0, 0, 0.2601], ["B", "2a", 0, 0, 0]], "relaxed_in": "r²SCAN", "before_relaxation": {"source": "a calculated one from the Alexandria database", "space_group": "I4/mmm", "cell": {"a": 5.738, "c": 8.048}, "sites": [["Sc", "4d", 0, 0.5, 0.25], ["Rh", "8h", 0.2567, 0.2567, 0], ["Pt", "4e", 0, 0, 0.26], ["B", "2a", 0, 0, 0]]}}, "notes_on_the_results": {"notes": ["The relaxed crystal is itself among the listed phases, one from Alexandria.", "No lower state came from starting with parallel or opposed spins."]}, "run_times": {"relaxation_and_ground_state": ["The learned potential PET-MAD, first guess at the structure, which DFT may not use (9 atoms): 14 s on 4 vCPUs (AMD EPYC).", "Our DFT code, r²SCAN single point, 11 runs: from 7 s (9 atoms, 7×7×7 k-mesh, light settings) to 31 s (18 atoms, 144 k-points, spin-polarised, light settings) on 4 vCPUs (AMD EPYC), summing to 3.1 min.", "Our DFT code, r²SCAN single point (18 atoms, 144 k-points, spin-polarised, light settings): 11 s on 16 vCPUs (AMD EPYC).", "Our DFT code, r²SCAN relaxation (9 atoms, 7×7×7 k-mesh, 5 steps): 17 s on 4 vCPUs (AMD EPYC).", "Our DFT code, r²SCAN single point with band energies (9 atoms, 7×7×7 k-mesh, bands at 150 k-points): 19 s on 4 vCPUs (AMD EPYC).", "Our DFT code, r²SCAN single point with density of states (9 atoms, 5×5×5 k-mesh, 10×10×10 k-mesh for the density of states): 14 s on 4 vCPUs (AMD EPYC).", "Our DFT code, r²SCAN+SOC single point with density of states (9 atoms, 5×5×5 k-mesh, 10×10×10 k-mesh for the density of states): 15 s on 16 vCPUs (AMD EPYC).", "Together these used 24 vCPU-minutes."]}}